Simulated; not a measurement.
{"formula": "V6O13", "space_group": "C2/m", "property": "relaxed structure and ground state", "method": {"name": "BEEF-vdW", "program": "VASP 6.6.1", "in_general": "The crystal is relaxed with density functional theory in VASP, a plane-wave PAW code, using BEEF-vdW, a nonlocal van der Waals functional that was trained on molecules, solids and surfaces, with spin. DFT starts from a learned potential's guess (PET-MAD or PET-OMat) where that lies near the starting structure, and from the starting structure too where the guess goes far. A few collinear magnetic orders are tried wherever a moment survives, and the relaxation keeps the starting symmetry unless such an order lowers it. All this is at 0 K, for perfectly ordered crystals, without zero-point energy, spin–orbit coupling or a Hubbard U. VASP gives the energies, forces and stresses, and our own optimiser moves the atoms and the cell, with the stress corrected for the finite cutoff.", "caveats": ["The ground state's runs didn't search the filling of the open d or f shell, so a state of lower energy, perhaps with a gap, may have been missed."]}, "structure": {"cell": {"a": 11.992, "b": 3.673, "c": 10.381, "beta": 100.73}, "sites": [["V", "4i", 0.088, 0, 0.6424], ["V", "4i", 0.1461, 0, -0.0015], ["V", "4i", 0.2079, 0, 0.3589], ["O", "2a", 0, 0, 0], ["O", "4i", 0.0625, 0, 0.4042], ["O", "4i", 0.1124, 0, 0.805], ["O", "4i", 0.1751, 0, 0.198], ["O", "4i", 0.2527, 0, 0.5977], ["O", "4i", 0.3199, 0, 0.999], ["O", "4i", 0.3784, 0, 0.3837]], "relaxed_in": "BEEF-vdW", "starting_structure": "a measured one from the Crystallography Open Database", "before_relaxation": {"space_group": "C2/m", "cell": {"a": 11.922, "b": 3.68, "c": 10.138, "beta": 100.87}, "sites": [["V", "4i", 0.0874, 0, 0.6369], ["V", "4i", 0.1482, 0, 0.0004], ["V", "4i", 0.2132, 0, 0.3651], ["O", "2a", 0, 0, 0], ["O", "4i", 0.0626, 0, 0.4086], ["O", "4i", 0.114, 0, 0.8031], ["O", "4i", 0.1782, 0, 0.2006], ["O", "4i", 0.251, 0, 0.5923], ["O", "4i", 0.3212, 0, 0.9948], ["O", "4i", 0.3819, 0, 0.3878]]}}, "values": {"volume_Å3_per_atom": 11.82, "density_g_per_cm3": 3.8, "formation_energy_eV_per_atom": -2.336, "band_gap_eV": 0.0, "magnetic_order": "ferrimagnetic", "net_spin_moment_μB_per_formula_unit": 2.21, "largest_atomic_spin_moment_μB": 0.8}, "measured": ["Measured at an unlisted temperature: a = 11.922 Å, b = 3.680 Å, c = 10.138 Å and β = 100.87° (Dernier, Materials Research Bulletin 9, 955, 1974; COD 1542187). The relaxed volume is 2.9% larger. In the measured cell, the relaxed fractional coordinates put every atom within 0.08 Å of its measured place."], "notes_on_the_results": {"notes": ["Relaxed V₆O₁₃: space group C2/m, 19 atoms in the primitive cell, 11.82 Å³ per atom, 3.80 g/cm³", "Neighbours: V1 has 6 O (5 at 1.66 to 2.11 and 1 at 2.43 Å) [VO₆ octahedron, uneven bonds, angles 74 to 105°]. V2 has 6 O at 1.75 to 2.08 Å [VO₆ octahedron, uneven bonds, angles 78 to 102°]. V3 has 6 O (1 at 1.64, 4 at 1.89 to 2.01 and 1 at 2.44 Å) [VO₆ octahedron, uneven bonds, angles 76 to 104°]. O1 has 2 V at 1.75 Å (180° apart). O2 has 3 V (1 at 1.78, 1 at 1.89 and 1 at 2.43 Å, the nearest two 150° apart). O3 and O4 have 2 V (1 at 1.64 to 1.66 and 1 at 1.97 to 2.03 Å) (176 to 178° apart). O5 has 4 V (2 at 1.93, 1 at 2.11 and 1 at 2.44 Å). O6 and O7 have 3 V at 1.88 to 2.08 Å. The shortest V–V distance is 3.06 Å.", "Formation energy: −2.336 eV per atom, from bcc V (space group Im-3m) and O₂ molecules.", "Magnetism: undecided, since the runs disagree on how the lowest states rank. One has a net moment of 4.0 μB per formula unit, and the results here are for another, which is ferrimagnetic, with a net moment of 2.21 μB per formula unit (μ₀M = 0.115 T). The pairs that O bridges at over 140° are V–O–V at 3.51 Å (180°) and 3.55 Å (150°), all parallel; V–O–V at 3.63 Å (178°), half opposed; and V–O–V at 3.67 Å (144 to 176°), 1/8 opposed. The moments within atomic spheres, whose radii are about 0.4 of each atom's shortest bond and so grow with it, are V1 0.37 and −0.19; V2 0.79; V3 0.49 and −0.40; O1 −0.14; O2 ±0.06; O3 −0.01 and −0.06; O4 0.03 and −0.07; O6 −0.07 μB.", "This is the lowest state found from 52 collinear starts. On the structure relaxed from parallel spins, rougher runs with fewer k-points give the states these energies in meV per magnetic atom, by the share of pairs that are opposed: parallel, −71; none of V1–V3 at 3.08 Å, all of V1–V1 at 3.28 Å, none of V1–V2 at 3.61 Å and none of V2–V3 at 3.67 Å, −69; all of V1–V3 at 3.08 Å, none of V1–V1 at 3.28 Å, none of V1–V2 at 3.61 Å and none of V2–V3 at 3.67 Å, −62; this order (none of V1–V3 at 3.08 Å, all of V1–V1 at 3.28 Å, half of V1–V2 at 3.61 Å and half of V2–V3 at 3.67 Å), −61; parallel (0.3 μB on only 2/3 of the V), 0. With each relaxed and with the full k-points, this state lies 75 meV per magnetic atom below the state that is the list's zero. The list leaves out further states, from −59 up. The atoms that count as magnetic here are half of the V.", "This order shifts atoms by up to 0.02 Å, which is averaged out in the structure above. Before that averaging, half of V2 has 6 O at 1.76 to 2.08 Å and half has 6 O at 1.75 to 2.09 Å.", "Band gap (BEEF-vdW): none, so it is a metal. The density of states at the Fermi level, averaged over about 0.1 eV, is 0.37 per eV per atom. Its spin polarisation is 46%, in favour of the majority spin. It is on the verge of being a half-metal, and isn't counted as one: the minority spin has a gap of 0.21 eV, with the Fermi level within 0.05 eV of its lower edge."]}, "run_times": {"this_calculation": ["VASP, BEEF-vdW single point, 60 runs: from 90 s (19 atoms, 24 k-points, spin-polarised, light settings) to 76 min (19 atoms, 225 k-points, spin-polarised) on 32 vCPUs, summing to 11 h.", "The learned potential PET-OMat, finite-difference Hessian to precondition DFT's relaxation, 18 runs: from 8 s (19 atoms) to 21 s (38 atoms) on 4 vCPUs, summing to 4.2 min.", "VASP, BEEF-vdW relaxation, 18 runs: from 12 min (19 atoms, 108 k-points, 5 steps) to 2.8 h (38 atoms, 54 k-points, spin-polarised, 8 steps) on 32 vCPUs, summing to 19 h.", "VASP, BEEF-vdW single point with band energies (19 atoms, 225 k-points, bands at 203 k-points, spin-polarised): 42 min on 32 vCPUs (AMD EPYC).", "Together these used 996 vCPU-hours."]}}